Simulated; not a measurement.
{"formula": "Cu2Au4Al3", "space_group": "C2/c", "property": "relaxed structure and formation energy", "method": {"name": "r²SCAN", "program": "our DFT code", "known_error": "On alloys and other crystals with few anions or none in our tests, it missed measured formation enthalpies by 0.05 eV per atom and volumes by 1.5% on average. Its competing phases and elements may have used any of our builds. Put on one zero, their energies agreed within 0.13 meV per atom in nine of ten, but about one magnetic run in fifty ended in another state."}, "notes": ["DFT took every step of the relaxation. No distortion of lower symmetry was looked for, except any that an order of spins or orbitals brings, so the crystal may be unstable against one.", "The values with spin–orbit coupling rest on a further run, with no atom moved. All the others leave it out. In our tests on six compounds, our DFT code and VASP differed by 0.01 eV per atom on average in the coupling's effect on the formation energy.", "The hull is built from a list of measured and predicted phases of these elements, in the same method. Most of those were relaxed by a learned potential and then loosely by DFT, which in a few left the potential's cell as it was.", "In our tests the cohesive energies of 22 transition metals missed by 0.4 eV per atom on average, and a compound carries its elements' errors in proportion.", "The states at the Fermi level are averaged over about 0.1 eV.", "A label such as Au1 counts that element's sites, in the structure's order.", "The formation energy is relative to fcc Cu, fcc Au and fcc Al.", "Our list of phases has no other structure of this formula, so none was compared."], "caution": "Some of these results are doubtful; see the notes after them.", "structure": {"cell": {"a": 13.796, "b": 9.14, "c": 4.576, "beta": 103.2}, "sites": [["Cu", "8f", 0.2077, 0.1359, 0.384], ["Au", "8f", 0.0918, 0.3913, 0.4627], ["Au", "8f", 0.1069, 0.1193, 0.8193], ["Al", "4e", 0, 0.1399, 0.25], ["Al", "8f", 0.194, 0.3722, 0.0424]], "relaxed_in": "r²SCAN", "before_relaxation": {"source": "a calculated one from the Alexandria database", "space_group": "C2/c", "cell": {"a": 13.538, "b": 9.302, "c": 4.67, "beta": 101.68}, "sites": [["Cu", "8f", 0.2103, 0.1356, 0.3785], ["Au", "8f", 0.0859, 0.3907, 0.4895], ["Au", "8f", 0.1092, 0.1176, 0.8231], ["Al", "4e", 0, 0.1413, 0.25], ["Al", "8f", 0.188, 0.3705, 0.0549]]}}, "values": {"formation_energy_eV_per_atom": -0.261, "energy_above_hull_meV_per_atom": 50, "cohesive_energy_eV_per_atom": 3.85, "band_gap_eV": 0.0, "states_at_fermi_level_per_eV_per_atom": 0.27, "unenhanced_sommerfeld_coefficient_mJ_per_K2_per_mol_of_atoms": 0.63, "density_g_per_cm3": 11.78, "volume_Å3_per_atom": 15.6, "magnetic_order": "none", "formation_energy_with_spin_orbit_eV_per_atom": -0.281, "band_gap_with_spin_orbit_eV": 0.0, "states_at_fermi_level_with_spin_orbit_per_eV_per_atom": 0.27, "dimensions_of_bonding": 3, "is_polar": false, "nearest_neighbours_Å": {"Cu–Cu": 2.5, "Au–Al": 2.56, "Cu–Au": 2.64}, "neighbours": {"Cu": "1 Cu at 2.50 Å, 5 Al at 2.62 to 2.79 Å and 5 Au at 2.64 to 2.90 Å", "Au1": "4 Al at 2.56 to 2.71 Å, 2 Cu at 2.71 and 2.90 Å and 5 Au at 2.82 to 3.30 Å", "Au2": "3 Cu (1 at 2.64, 1 at 2.68 and 1 at 2.70 Å), 5 Al at 2.67 to 2.77 Å and 4 Au (1 at 2.87, 1 at 2.95 and 2 at 3.16 Å)", "Al1": "8 Au at 2.69 to 2.77 Å and 2 Cu at 2.79 Å", "Al2": "5 Au at 2.56 to 2.71 Å, 4 Cu at 2.62 to 2.75 Å and 1 Al at 2.79 Å"}, "lowest_mixture_of_other_formulas": [{"formula": "Au7Al4", "space_group": "P2_1/m", "share_of_atoms": 0.489, "formation_energy_eV_per_atom": -0.349, "structure_is_from": "our own calculations"}, {"formula": "Cu2AuAl", "space_group": "Pmmn", "share_of_atoms": 0.444, "formation_energy_eV_per_atom": -0.245, "structure_is_by_analogy": true}, {"formula": "AuAl2", "space_group": "Fm-3m", "share_of_atoms": 0.067, "formation_energy_eV_per_atom": -0.483, "structure_is_from": "the Materials Project"}], "energy_above_that_mixture_meV_per_atom": 50}, "notes_on_the_results": {"notes": ["Started from a learned potential's guess instead, DFT relaxes the crystal into another form, which isn't clearly lower.", "No lower state came from starting with parallel spins.", "Its electrons could fill whole bands, but these overlap the next by at least 1.80 eV."]}, "run_times": {"relaxation_and_ground_state": ["The learned potential PET-MAD, first guess at the structure, which DFT may not use (18 atoms): 12 s on 4 vCPUs (Intel Xeon).", "Our DFT code, r²SCAN single point, 2 runs (18 atoms, 36 k-points, spin-polarised): 18 to 35 s each on 4 vCPUs.", "Our DFT code, r²SCAN single point, 8 runs (18 atoms): from 6 s (112 k-points, light settings) to 34 s (384 k-points) on 16 vCPUs, summing to 2.1 min.", "Our DFT code, r²SCAN relaxation, 5 runs (18 atoms): from 13 s (54 k-points, 6 steps) to 57 s (384 k-points, 7 steps) on 16 vCPUs, summing to 2.7 min.", "Our DFT code, r²SCAN single point with band energies (18 atoms, 189 k-points, bands at 222 k-points): 22 s on 16 vCPUs (AMD EPYC).", "Our DFT code, r²SCAN single point with density of states (18 atoms, 75 k-points, 600-point k-mesh for the density of states): 41 s on 16 vCPUs (Intel Xeon).", "Our DFT code, r²SCAN+SOC single point with density of states (18 atoms, 75 k-points, 600-point k-mesh for the density of states): 53 s on 16 vCPUs (AMD EPYC).", "Together these used 1.9 vCPU-hours."]}}